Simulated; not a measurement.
{"formula": "Pd8ZnSb2", "space_group": "C2/m", "property": "plasma frequency and Fermi velocity", "method": {"name": "r²SCAN", "program": "The DFT code and BoltzTraP2 26.3.1", "known_error": "In our tests on 28 metals, its plasma frequencies missed the measured ones by 13% in the median and were mostly too high, most of all in the magnets Fe and FeSn, at 1.7 and 2.6 times the measured."}, "notes": ["BoltzTraP2 interpolated the bands from 2342 irreducible k-points. The sums over the Fermi surface are at 300 K, without spin–orbit coupling. The plasma frequency is Drude's, unscreened. All electrons are taken to have one mean free path λ, which isn't calculated. Correlations that make electrons heavier are left out."], "structure": {"cell": {"a": 14.135, "b": 4.288, "c": 6.464, "beta": 113.93}, "sites": [["Pd", "4i", 0.0892, 0, 0.4363], ["Pd", "4i", 0.169, 0, 0.9355], ["Pd", "4i", 0.3185, 0, 0.7419], ["Pd", "4i", 0.4731, 0, 0.1974], ["Zn", "2a", 0, 0, 0], ["Sb", "4i", 0.3228, 0, 0.3326]], "relaxed_in": "r²SCAN", "starting_structure": "a calculated one from the Alexandria database"}, "values": {"plasma_frequency_eV": 4.46, "rms_fermi_velocity_1e5_m_per_s": 5.46, "resistivity_times_mean_free_path_1e-16_ohm_m2": 14.4, "lowest_plasma_frequency_eV": 4.01, "highest_plasma_frequency_eV": 5.07, "resistivity_times_mean_free_path_along_best_axis_1e-16_ohm_m2": 12.0, "resistivity_times_mean_free_path_along_worst_axis_1e-16_ohm_m2": 16.5}, "ground_state": {"method": "r²SCAN", "program": "dft", "energy_above_hull_meV_per_atom": 52, "magnetic_order": "none"}, "notes_on_the_results": {"notes": ["The plasma frequency is 5.07 eV along b, 4.23 at 6° from the normal to the ab plane and 4.01 at 6° from a, with a root mean square of 4.46. On their own k-mesh, these sums have 0.42 states per eV and atom at the Fermi level.", "The resistivity times λ is 12.0 × 10⁻¹⁶ Ω m² along b, 15.6 at 30° from the normal to the ab plane and 16.5 at 10° from [10−1], with a harmonic mean of 14.4.", "The remaining notes are on the crystal's structure and ground state.", "Another structure of this formula, one from Alexandria in space group Immm, lies 33 meV per atom below the crystal."]}, "run_times": {"this_property": ["r²SCAN single point with band energies, 9 runs (11 atoms, 243 k-points): from 13 s (bands at 320 k-points) to 52 s (bands at 780 k-points) on 16 vCPUs, summing to 4.2 min.", "BoltzTraP2, band interpolation and Boltzmann transport, 4 runs (11 atoms, 6 bands): from 6 s (304 irreducible k-points) to 31 s (2,342 irreducible k-points) on 4 vCPUs (AMD EPYC), summing to 53 s.", "Together these used 70 vCPU-minutes."]}}